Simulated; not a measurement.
{"formula": "HfRh6Al5", "space_group": "Cmmm", "property": "orbital make-up of the electronic states", "method": {"name": "r²SCAN, with Löwdin's projections of the states", "program": "our DFT code", "known_error": "In our tests on 61 crystals, our DFT code and VASP agreed within 0.05 eV on a centre and 1 point on a share nine times in ten, but another choice of orbitals often changes a share by 10 to 60% of itself, and typically moves a centre by 0.1 eV, or by 0.3 for an early metal's d and 0.7 for a metal's p."}, "notes": ["Our DFT code projects the states on free atoms' orbitals, made orthogonal by Löwdin's method, and our own script averages over energy, so counts and shares are approximate.", "A shell's centre is the mean energy of the middle 80% of its filled states, over all its element's atoms, and its marks are the means around their 10% and 90% points. Its count includes its share of the bonds, so a formally empty shell has one too.", "Energies are from the Fermi level, and states are counted down to −12 eV, or −17 for Hf 5d and Al 3p. A shell may have gaps between its marks, so its centre is a mean and needn't be a level. Weight in a distant band can pull a mark far out, and the centre too.", "Densities of states are of both spins, and are converged to about 5%, except beside narrow peaks and in dips. Those at the Fermi level are averaged over about 0.1 eV, so beside a steep edge they take in its tail.", "The rest of the states lies in shells that aren't named, such as most elements' outer s, or in no orbital, as between the atoms. Most metals' empty p shells aren't projected on, so their neighbours' counts and shares take in part of that weight.", "These states are calculated without spin–orbit coupling, which would split Hf 5d."], "structure": {"cell": {"a": 4.224, "b": 12.668, "c": 6.256}, "sites": [["Hf", "2a", 0, 0, 0], ["Rh", "4l", 0, 0.5, 0.2612], ["Rh", "8n", 0, 0.1692, 0.2563], ["Al", "2d", 0, 0, 0.5], ["Al", "4i", 0, 0.3295, 0], ["Al", "4j", 0, 0.3345, 0.5]], "relaxed_in": "r²SCAN", "starting_structure": "a calculated one from the Alexandria database"}, "values": {"filled_shells": {"Hf 5d": {"electrons_per_atom": 2.9, "centre_eV": -4.03, "lower_mark_eV": -6.6, "upper_mark_eV": -1.4}, "Rh 4d": {"electrons_per_atom": 8.5, "centre_eV": -3.5, "lower_mark_eV": -5.7, "upper_mark_eV": -1.8}, "Al 3p": {"electrons_per_atom": 2.1, "centre_eV": -4.56, "lower_mark_eV": -7.8, "upper_mark_eV": -1.6}}, "states_at_the_fermi_level_per_eV_per_atom": 0.3, "mean_states_per_eV_per_atom_in_ranges_from_the_fermi_level": {"−1.5 to 0 eV": 0.24, "−0.3 to 0 eV": 0.31, "0 to 0.3 eV": 0.35, "0 to 1.5 eV": 0.43}, "shares_at_the_fermi_level_percent": {"Rh 4d": 60, "Al 3p": 23, "Hf 5d": 7, "the rest": 10}, "states_at_the_fermi_level_per_eV_per_atom_of_its_element": {"Hf 5d": 0.24, "Rh 4d": 0.36, "Al 3p": 0.17}}, "ground_state": {"method": "r²SCAN", "program": "our DFT code", "energy_above_hull_meV_per_atom": 23, "magnetic_order": "none"}, "notes_on_the_results": {"notes": ["Within 1.5 eV of the Fermi level the density of states, per eV and atom and averaged over about 0.1 eV, is highest (0.66) at +0.55 eV. It stays above half of that from +0.12 to +1.23 eV. Within 1.5 eV of the Fermi level it is lowest (0.15) at −0.60 eV."]}, "run_times": {"this_property": ["Our DFT code, r²SCAN single point with density of states (12 atoms, 486 k-points, 2,816-point k-mesh for the density of states): 37 s on 16 vCPUs (AMD EPYC)."]}}